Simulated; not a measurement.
{"formula": "Mg6AuIn2", "space_group": "P-62m", "property": "plasma frequency and Fermi velocity", "method": {"name": "r²SCAN", "program": "The DFT code and BoltzTraP2 26.3.1", "known_error": "In our tests on 28 metals, its plasma frequencies missed the measured ones by 13% in the median and were mostly too high, most of all in the magnets Fe and FeSn, at 1.7 and 2.6 times the measured."}, "notes": ["BoltzTraP2 interpolated the bands from 600 irreducible k-points. The sums over the Fermi surface are at 300 K, without spin–orbit coupling. The plasma frequency is Drude's, unscreened. All electrons are taken to have one mean free path λ, which isn't calculated. Correlations that make electrons heavier are left out."], "structure": {"cell": {"a": 8.06, "c": 3.438}, "sites": [["Mg", "3f", 0.3663, 0, 0], ["Mg", "3g", 0.7362, 0, 0.5], ["Au", "1a", 0, 0, 0], ["In", "2d", "1/3", "2/3", 0.5]], "relaxed_in": "r²SCAN", "starting_structure": "a calculated one from the Alexandria database"}, "values": {"plasma_frequency_eV": 5.26, "rms_fermi_velocity_1e5_m_per_s": 8.01, "resistivity_times_mean_free_path_1e-16_ohm_m2": 15.4, "lowest_plasma_frequency_eV": 4.76, "highest_plasma_frequency_eV": 6.14, "resistivity_times_mean_free_path_along_best_axis_1e-16_ohm_m2": 12.4, "resistivity_times_mean_free_path_along_worst_axis_1e-16_ohm_m2": 17.5}, "ground_state": {"method": "r²SCAN", "program": "dft", "energy_above_hull_meV_per_atom": 0, "magnetic_order": "none"}, "notes_on_the_results": {"notes": ["The plasma frequency is 4.76 eV in the ab plane and 6.14 along c, with a root mean square of 5.26. On their own k-mesh, these sums have 0.35 states per eV and atom at the Fermi level.", "The resistivity times λ is 17.5 × 10⁻¹⁶ Ω m² in the ab plane and 12.4 along c, with a harmonic mean of 15.4."]}, "run_times": {"this_property": ["r²SCAN single point with band energies, 2 runs (9 atoms, 300 k-points): 17 s (bands at 56 k-points) and 28 s (bands at 100 k-points) on 4 vCPUs (AMD EPYC).", "r²SCAN single point with band energies, 5 runs (9 atoms, 300 k-points): from 14 s (bands at 600 k-points) to 18 s (bands at 320 k-points) on 16 vCPUs (AMD EPYC), summing to 79 s.", "BoltzTraP2, band interpolation and Boltzmann transport, 4 runs (9 atoms, 7 bands): from 10 s (100 irreducible k-points) to 17 s (600 irreducible k-points) on 4 vCPUs (AMD EPYC), summing to 48 s.", "Together these used 27 vCPU-minutes."]}}